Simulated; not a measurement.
{"material": "amorphous SiO₂/largely crystalline HfO₂ with an oxide layer of 75% Nb and 25% Li", "family": "dipole layers between amorphous silica and largely crystalline hafnia", "design": {"dopant": "Li", "codopant": "Nb", "share": 75}, "added_cations_1e14_per_cm2": {"Li": 1.81, "Nb": 5.44}, "method": "Learned potentials made this structure. NEP89 quenched the two films, and PET-MAD relaxed them, and then, with every mass set to 25 u, melted the middle of the stack at 5000 K, held it at 3200 K for 4.5 ps, cooled it to 1400 K in 9 ps and then to 100 K, and relaxed it. r²SCAN at 500 eV (PAW, Γ point, dipole correction) then relaxed it for up to 12 steps, towards 0.12 eV/Å. Atoms tagged 0 stayed where the potentials put them, and those tagged 2 moved as one body. The undoped stacks' and crystalline oxides' values were calculated beforehand in the DFT code, with the same PAW files. A threshold shift is the vacuum step of a blank, which is the same stack with a layer of HfO₂, less this stack's.", "check_against_measurements": "This method missed its check: for six elements, differences between mean shifts were 0.32 V off, where 0.25 was allowed and predicting no change gives 0.44. That supports a large change's direction, and not its size. The other quantities are unchecked. No measured shift was compared for Li. No measured shift was compared for Nb.", "limits": "There is no silicon channel, gate metal or fixed charge, and the layer was put at the interface by hand. The potentials have no explicit long-range electrostatics. PET-MAD's energies favour large dipoles more than r²SCAN's do, so it probably exaggerates differences between layers. The slab's free faces can set its gap. The melt's height is fixed by an assumed volume for each oxide, which the added thickness mostly repeats.", "note": "This is one small glass. Its step scatters from glass to glass by 0.6 to 1.2 V, depending on the layer, so only the mean of many is a prediction. A state's shares are as the DFT code divides it among the atoms, and another division would give other shares.", "zero_of_the_shifts": "The blank only adds HfO₂ to HfO₂, which should shift nothing, yet its vacuum step lies 0.26 ± 0.05 V from that of the stack with no layer, for an unknown cause. So the zero of these shifts is unsure by about that much, and those from the blank were mostly more negative than the measured ones.", "threshold_shift_of_all_cells_V": {"mean": -0.38, "standard_error": 0.066, "cells": 128, "mean_from_the_stack_with_no_layer": -0.116}, "r2SCAN": {"vacuum_step_hafnia_less_silica_eV": -1.249, "slab_gap_eV": 2.549, "highest_filled_state_shares": {"Si": 0.04, "O": 0.94, "Hf": 0.0, "Nb": 0.0, "Li": 0.02}, "lowest_empty_state_shares": {"Si": 0.0, "O": 0.29, "Hf": 0.03, "Nb": 0.67, "Li": 0.0}, "threshold_shift_V": -0.295, "largest_force_left_eV_per_angstrom": 0.104, "dopants": {"Li": {"effective_coordination_number": 2.32, "oxygen_bond_angstrom": 1.864, "share_of_its_oxygens_on_Si": 0.83, "share_of_its_oxygens_on_Hf": 0.17}, "Nb": {"effective_coordination_number": 4.48, "oxygen_bond_angstrom": 1.903, "share_of_its_oxygens_on_Si": 0.18, "share_of_its_oxygens_on_Hf": 0.64}}, "Si_O_Si_bridges": 44, "oxygens_on_one_Si": 9, "O_O_bonds": 0}, "structure_from_the_learned_potentials": {"cell_angstrom": [10.5, 10.5, 29.0], "elements": "Si O Si Si Si O O O O Si O O Si O O O O O Si O O Si O O Si Si O Si O Si O O O O Si O O Si O Si O O O Si Si O Si Si Si O Si O O O Si O O O O O O O O Si O O O O O Si O O Hf O Hf O O O O O O Hf O O O Hf Hf O Hf O O Hf Hf Hf O O Hf O Hf O O Hf Hf Hf O Hf O O O Hf O O Hf Hf Hf O O O O O O Hf O O Hf O O O O O O O O O O Hf O O Hf Hf O O O O O O Nb Li O O O O Nb Nb O Li O Nb O Nb O O O O O Nb O O", "tags": "000010011100010000011100110110011101101110000110110000111001101111001000221212122212212122222111211121122122221122122121122111222221111112111111111111111111111111111111", "positions_angstrom": [[8.664, 9.329, 6.157], [10.185, 8.838, 6.096], [7.684, 6.596, 6.01], [7.259, 2.282, 8.436], [8.855, 8.83, 11.041], [2.057, 10.131, 6.078], [5.978, 1.662, 7.642], [10.384, 6.287, 11.867], [3.964, 7.671, 11.731], [2.707, 2.303, 9.112], [9.453, 3.037, 5.163], [3.985, 9.291, 7.553], [4.941, 5.082, 6.183], [0.422, 0.493, 9.081], [10.035, 4.465, 7.412], [1.264, 8.725, 8.142], [8.048, 9.364, 7.677], [1.68, 3.224, 8.209], [7.469, 8.053, 8.476], [3.863, 10.107, 12.584], [3.554, 7.296, 9.251], [4.564, 9.718, 14.044], [6.226, 5.941, 5.667], [8.746, 0.332, 5.546], [5.16, 4.361, 9.135], [3.756, 6.479, 10.64], [8.416, 2.32, 7.32], [8.588, 1.414, 11.223], [4.071, 3.174, 9.29], [5.539, 1.998, 6.096], [4.389, 0.881, 5.826], [8.651, 8.004, 12.439], [10.288, 8.755, 10.37], [8.016, 1.58, 9.686], [3.386, 0.126, 6.867], [2.188, 2.017, 10.644], [0.313, 4.884, 9.786], [2.026, 5.938, 6.03], [8.414, 10.326, 11.566], [3.611, 9.214, 11.262], [6.66, 3.692, 9.036], [6.88, 1.986, 5.173], [7.811, 8.13, 5.408], [4.512, 8.522, 8.854], [0.859, 4.606, 8.326], [10.123, 1.868, 11.344], [1.1, 2.293, 11.882], [1.22, 8.806, 6.52], [0.912, 5.226, 11.25], [4.944, 5.383, 10.398], [9.922, 4.499, 5.783], [8.8, 5.603, 5.388], [1.813, 5.718, 7.631], [5.887, 7.891, 8.336], [9.12, 6.229, 12.894], [1.108, 3.891, 12.099], [7.746, 2.376, 12.233], [4.932, 5.23, 7.786], [3.539, 5.602, 5.565], [2.178, 9.488, 10.588], [1.492, 1.67, 13.32], [0.9, 5.006, 5.267], [4.719, 9.538, 10.104], [0.92, 9.573, 9.502], [7.803, 8.152, 10.028], [3.154, 3.065, 14.838], [4.967, 3.49, 5.872], [1.839, 7.519, 5.777], [9.456, 6.823, 14.36], [8.409, 1.913, 5.749], [7.998, 6.759, 7.624], [3.024, 1.074, 8.111], [6.174, 5.213, 22.311], [7.286, 3.463, 22.021], [4.725, 9.45, 19.052], [10.007, 10.461, 21.823], [10.25, 0.098, 18.701], [7.617, 1.714, 23.835], [5.581, 2.42, 16.498], [4.808, 1.71, 23.787], [10.006, 3.456, 21.819], [3.51, 10.46, 23.41], [8.666, 8.271, 19.886], [2.038, 10.46, 22.018], [7.288, 10.465, 22.021], [1.662, 10.321, 19.596], [0.922, 1.71, 22.3], [8.824, 5.765, 19.469], [0.924, 8.71, 22.303], [2.366, 8.711, 23.832], [2.365, 1.713, 23.826], [8.762, 3.46, 23.408], [0.924, 5.209, 22.301], [8.308, 3.865, 19.967], [5.23, 0.846, 18.91], [7.721, 10.338, 17.992], [6.175, 8.714, 22.309], [3.229, 4.68, 19.465], [10.417, 7.001, 19.612], [1.44, 1.783, 20.151], [4.758, 10.463, 21.827], [7.074, 6.946, 19.466], [9.424, 0.057, 16.559], [8.761, 10.463, 23.41], [7.619, 5.212, 23.837], [7.893, 9.049, 14.131], [10.06, 1.711, 23.779], [4.808, 5.212, 23.786], [2.036, 6.96, 22.019], [6.172, 1.714, 22.31], [3.208, 8.949, 20.148], [4.098, 8.331, 14.75], [3.511, 6.96, 23.411], [3.508, 3.46, 23.41], [8.63, 10.234, 19.807], [10.005, 6.959, 21.819], [4.808, 8.71, 23.782], [2.699, 10.272, 17.959], [2.365, 5.21, 23.832], [6.125, 9.998, 13.908], [10.198, 7.812, 17.822], [8.764, 6.961, 23.411], [7.618, 8.717, 23.836], [0.849, 5.218, 20.231], [1.49, 3.526, 19.156], [8.947, 8.679, 15.924], [4.757, 6.961, 21.826], [10.06, 5.209, 23.776], [4.757, 3.461, 21.827], [2.037, 3.462, 22.014], [10.06, 8.706, 23.779], [1.918, 2.798, 17.273], [0.685, 8.749, 20.31], [4.847, 7.01, 19.028], [4.559, 8.776, 17.133], [5.555, 7.22, 16.21], [9.432, 4.523, 13.37], [7.286, 6.964, 22.026], [6.767, 1.688, 18.026], [2.786, 9.362, 16.174], [1.977, 7.003, 18.748], [0.991, 0.343, 15.975], [5.704, 3.75, 13.724], [10.432, 2.983, 15.511], [1.425, 7.926, 15.711], [3.649, 0.266, 14.975], [1.516, 2.149, 15.526], [3.31, 1.374, 13.352], [8.75, 0.256, 14.716], [6.994, 7.011, 17.534], [6.286, 8.812, 20.173], [7.776, 4.053, 15.33], [4.853, 3.661, 15.365], [10.246, 7.205, 16.086], [4.762, 5.373, 16.058], [10.1, 1.825, 8.397], [7.474, 3.737, 18.09], [7.696, 3.941, 13.353], [2.394, 5.773, 11.039], [8.972, 3.777, 16.788], [9.989, 3.484, 18.645], [7.762, 1.785, 19.913], [8.562, 1.868, 16.838], [6.602, 5.09, 20.268], [6.767, 7.564, 14.789], [3.3, 6.502, 19.851], [10.044, 5.369, 16.643], [7.565, 5.661, 12.514]]}, "structure_after_r2SCAN": {"cell_angstrom": [10.5, 10.5, 29.0], "elements": "Si O Si Si Si O O O O Si O O Si O O O O O Si O O Si O O Si Si O Si O Si O O O O Si O O Si O Si O O O Si Si O Si Si Si O Si O O O Si O O O O O O O O Si O O O O O Si O O Hf O Hf O O O O O O Hf O O O Hf Hf O Hf O O Hf Hf Hf O O Hf O Hf O O Hf Hf Hf O Hf O O O Hf O O Hf Hf Hf O O O O O O Hf O O Hf O O O O O O O O O O Hf O O Hf Hf O O O O O O Nb Li O O O O Nb Nb O Li O Nb O Nb O O O O O Nb O O", "tags": "000010011100010000011100110110011101101110000110110000111001101111001000221212122212212122222111211121122122221122122121122111222221111112111111111111111111111111111111", "positions_angstrom": [[8.664, 9.329, 6.157], [10.185, 8.838, 6.096], [7.684, 6.596, 6.01], [7.259, 2.282, 8.436], [8.857, 8.8, 11.032], [2.057, 10.131, 6.078], [5.978, 1.662, 7.642], [10.372, 6.216, 11.907], [3.961, 7.642, 11.733], [2.706, 2.303, 9.108], [9.453, 3.037, 5.163], [3.985, 9.291, 7.553], [4.941, 5.082, 6.183], [0.433, 0.475, 9.11], [10.035, 4.465, 7.412], [1.264, 8.725, 8.142], [8.048, 9.364, 7.677], [1.68, 3.224, 8.209], [7.469, 8.053, 8.476], [3.901, 10.07, 12.595], [3.552, 7.295, 9.252], [4.568, 9.64, 14.064], [6.226, 5.941, 5.667], [8.746, 0.332, 5.546], [5.159, 4.356, 9.13], [3.749, 6.462, 10.632], [8.416, 2.32, 7.32], [8.615, 1.388, 11.219], [4.075, 3.168, 9.278], [5.539, 1.998, 6.096], [4.389, 0.881, 5.826], [8.609, 7.951, 12.394], [10.3, 8.711, 10.376], [8.069, 1.61, 9.672], [3.386, 0.126, 6.867], [2.204, 2.016, 10.644], [0.304, 4.859, 9.79], [2.026, 5.938, 6.03], [8.417, 10.304, 11.493], [3.618, 9.188, 11.272], [6.659, 3.688, 9.035], [6.88, 1.986, 5.173], [7.811, 8.13, 5.408], [4.512, 8.522, 8.854], [0.859, 4.606, 8.326], [10.153, 1.825, 11.351], [1.122, 2.264, 11.893], [1.22, 8.806, 6.52], [0.909, 5.189, 11.255], [4.941, 5.375, 10.393], [9.922, 4.499, 5.783], [8.8, 5.603, 5.388], [1.813, 5.718, 7.631], [5.887, 7.891, 8.336], [9.103, 6.124, 12.923], [1.095, 3.864, 12.114], [7.776, 2.336, 12.229], [4.932, 5.23, 7.786], [3.539, 5.602, 5.565], [2.181, 9.464, 10.607], [1.536, 1.644, 13.322], [0.9, 5.006, 5.267], [4.716, 9.527, 10.111], [0.922, 9.55, 9.517], [7.812, 8.124, 10.014], [3.178, 2.995, 14.96], [4.967, 3.49, 5.872], [1.839, 7.519, 5.777], [9.371, 6.888, 14.334], [8.409, 1.913, 5.749], [7.998, 6.759, 7.624], [3.024, 1.074, 8.111], [5.883, 4.936, 22.316], [6.994, 3.186, 22.025], [4.558, 9.265, 19.049], [9.716, 10.184, 21.828], [10.235, -0.16, 18.558], [7.325, 1.437, 23.839], [5.533, 2.165, 16.477], [4.516, 1.433, 23.791], [9.715, 3.179, 21.824], [3.218, 10.183, 23.414], [8.403, 8.035, 19.895], [1.746, 10.182, 22.022], [6.996, 10.188, 22.026], [1.513, 10.057, 19.607], [0.631, 1.433, 22.305], [8.59, 5.516, 19.379], [0.633, 8.433, 22.307], [2.074, 8.434, 23.837], [2.074, 1.436, 23.831], [8.47, 3.183, 23.412], [0.633, 4.932, 22.306], [8.126, 3.629, 19.976], [5.202, 0.622, 19.013], [7.682, 10.139, 17.936], [5.884, 8.437, 22.314], [2.993, 4.499, 19.708], [10.177, 6.724, 19.654], [1.216, 1.509, 20.166], [4.467, 10.186, 21.832], [6.849, 6.692, 19.453], [9.433, -0.018, 16.434], [8.47, 10.186, 23.414], [7.327, 4.934, 23.842], [7.914, 8.826, 14.159], [9.768, 1.434, 23.784], [4.517, 4.935, 23.79], [1.745, 6.683, 22.024], [5.88, 1.436, 22.315], [3.015, 8.63, 20.136], [4.024, 8.253, 14.729], [3.219, 6.682, 23.416], [3.216, 3.183, 23.415], [8.634, 9.977, 19.703], [9.713, 6.682, 21.824], [4.517, 8.433, 23.787], [2.651, 10.088, 18.024], [2.074, 4.933, 23.836], [6.143, 9.846, 13.984], [9.984, 7.51, 17.871], [8.473, 6.684, 23.415], [7.327, 8.44, 23.841], [0.49, 4.884, 20.26], [1.363, 3.301, 19.251], [8.913, 8.579, 15.998], [4.466, 6.684, 21.831], [9.768, 4.931, 23.781], [4.466, 3.184, 21.832], [1.746, 3.185, 22.019], [9.769, 8.429, 23.783], [1.864, 2.649, 17.356], [0.395, 8.556, 20.298], [4.617, 6.728, 18.917], [4.507, 8.66, 17.121], [5.461, 7.075, 16.177], [9.394, 4.488, 13.497], [6.995, 6.687, 22.031], [6.7, 1.44, 18.01], [2.746, 9.282, 16.164], [1.702, 6.694, 18.868], [1.031, 0.233, 15.948], [5.651, 3.566, 13.622], [10.397, 2.799, 15.576], [1.376, 7.816, 15.86], [3.66, 0.199, 14.989], [1.542, 2.066, 15.581], [3.344, 1.324, 13.345], [8.834, 0.067, 14.58], [6.849, 6.869, 17.537], [5.973, 8.466, 20.209], [7.571, 3.876, 15.351], [4.947, 3.493, 15.347], [10.173, 7.073, 16.125], [4.779, 5.19, 16.046], [10.014, 1.806, 8.548], [7.352, 3.484, 18.095], [7.646, 3.862, 13.391], [2.384, 5.75, 11.019], [8.894, 3.587, 16.81], [9.879, 3.281, 18.55], [7.783, 1.523, 19.869], [8.44, 1.691, 16.748], [6.407, 4.818, 20.274], [6.712, 7.383, 14.802], [3.141, 6.361, 19.903], [9.886, 5.204, 16.498], [7.553, 5.576, 12.528]]}, "run_times": ["melt and quench of 2 cells with the learned potential PET-MAD, 64 runs (168 atoms): 2,368 to 6,025 s each on 4 vCPUs (AMD EPYC, Intel Xeon).", "r²SCAN relaxation, 128 runs (168 atoms): 86 to 1,017 s each on 16 vCPUs (AMD EPYC, Intel Xeon).", "HSE06 single point, 4 runs (168 atoms): 381 to 480 s each on 16 vCPUs (AMD EPYC)."]}